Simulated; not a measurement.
{"formula": "SrFeGe2", "space_group": "P2_1/m", "property": "plasma frequency and Fermi velocity", "method": {"name": "r²SCAN", "program": "The DFT code and BoltzTraP2 26.3.1", "known_error": "In our tests on 28 metals, its plasma frequencies missed the measured ones by 13% in the median and were mostly too high, most of all in the magnets Fe and FeSn, at 1.7 and 2.6 times the measured."}, "notes": ["BoltzTraP2 interpolated the bands from 1242 irreducible k-points. The sums over the Fermi surface are at 300 K, without spin–orbit coupling. The plasma frequency is Drude's, unscreened. All electrons are taken to have one mean free path λ, which isn't calculated. Correlations that make electrons heavier are left out.", "These are the figures of the magnetic order that is given, and can change much with that order.", "The remaining notes are on the crystal's structure and ground state.", "r²SCAN puts the magnetic metals Cr, Fe and Co too low in energy beside many of their compounds, so one that has been made can seem unstable, most of all where that element is among its competing phases.", "r²SCAN can give a metal moments that are too large, or that the real one lacks, and can choose the wrong order."], "structure": {"cell": {"a": 4.566, "b": 4.205, "c": 9.01, "beta": 103.82}, "sites": [["Sr", "2e", 0.0989, 0.25, 0.2053], ["Fe", "2e", 0.3373, 0.25, 0.634], ["Ge", "2e", 0.46, 0.25, 0.9131], ["Ge", "2e", 0.7763, 0.25, 0.506]], "relaxed_in": "r²SCAN", "starting_structure": "a guess, made by putting other elements into another crystal's structure, and relaxing or resizing it with learned potentials"}, "values": {"plasma_frequency_eV": 2.43, "rms_fermi_velocity_1e5_m_per_s": 3.21, "resistivity_times_mean_free_path_1e-16_ohm_m2": 28.6, "lowest_plasma_frequency_eV": 1.33, "highest_plasma_frequency_eV": 3.68, "resistivity_times_mean_free_path_along_best_axis_1e-16_ohm_m2": 13.0, "resistivity_times_mean_free_path_along_worst_axis_1e-16_ohm_m2": 87.6}, "ground_state": {"method": "r²SCAN", "program": "dft", "energy_above_hull_meV_per_atom": 121, "magnetic_order": "antiferromagnetic"}, "notes_on_the_results": {"notes": ["The plasma frequency is 3.68 eV along b, 1.57 at 5° from [101] and 1.33 at 21° from a, with a root mean square of 2.43. On their own k-mesh, these sums have 0.46 states per eV and atom at the Fermi level.", "The resistivity times λ is 13.0 × 10⁻¹⁶ Ω m² along b, 61.1 at 7° from [101] and 87.6 at 23° from a, with a harmonic mean of 28.6.", "The remaining notes are on the crystal's structure and ground state.", "The crystal's relaxation began in space group Cmcm with 8 atoms in the primitive cell, and didn't keep that symmetry."]}, "run_times": {"this_property": ["r²SCAN single point with band energies, 8 runs (16 atoms, 294 k-points, spin-polarised): from 54 s (bands at 72 k-points) to 2.2 min (bands at 320 k-points) on 16 vCPUs (AMD EPYC), summing to 14 min.", "BoltzTraP2, band interpolation and Boltzmann transport, 4 runs (16 atoms, 20 bands): from 4 s (72 irreducible k-points) to 11 s (1,242 irreducible k-points) on 4 vCPUs (AMD EPYC), summing to 26 s.", "Together these used 3.7 vCPU-hours."]}}